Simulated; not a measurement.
{"formula": "MnVF6", "space_group": "P-1", "property": "magnetic ground state among collinear orders", "method": {"name": "r²SCAN+U (U = 1.7 eV on Mn and 1 eV on V)", "program": "dft", "known_error": "On oxides and halides with a U in our tests, it told rightly whether a magnet has a net moment or is an antiferromagnet in 158 of 184, missed measured ordered moments by 0.3 μB on average, and gave an order to 10 of 11 that really have none. Its competing phases and elements may have used one too. Put on one zero, their energies agreed within 0.13 meV per atom in nine of ten, but about one magnetic run in fifty ended in another state."}, "notes": ["The moments are spins alone, and a site's is that within a sphere whose radius is about 0.4 of its atom's shortest bond.", "In our tests on five chlorides and bromides, the gap in r²SCAN with a U was up to 1.5 eV too narrow. We have tested no fluoride, whose gap may be several eV too narrow.", "With a U, an order of the d orbitals can distort a crystal far more than it really does."], "caution": "Some of these results are doubtful; see the notes after them.", "structure": {"cell": {"a": 5.159, "b": 5.161, "c": 5.42, "alpha": 62.12, "beta": 62.42, "gamma": 60.79}, "sites": [["Mn", "1a", 0, 0, 0], ["V", "1h", 0.5, 0.5, 0.5], ["F", "2i", 0.1514, 0.3765, 0.7371], ["F", "2i", 0.2667, 0.8487, 0.2686], ["F", "2i", 0.3812, 0.7331, 0.731]], "relaxed_in": "r²SCAN+U (U = 1.7 eV on Mn and 1 eV on V)", "starting_structure": "a calculated one from the Open Quantum Materials Database"}, "values": {"magnetic_order": "ferromagnetic", "kind_of_order_is_decided_in_this_method": true, "net_moment_μB_per_formula_unit": 6.0, "magnetisation_T": 0.66, "site_moments_μB": {"Mn": 4.18, "V": 0.89}, "list_of_orders": [{"order": "parallel spins", "energy_meV_per_magnetic_atom": 0}, {"order": "spins opposed in 1/6 of the Mn–V pairs at 3.76 Å, half of the Mn–Mn pairs at 5.16 Å and half at 5.46 Å", "energy_meV_per_magnetic_atom": 2.5}, {"order": "spins opposed in 1/3 of the Mn–V pairs at 3.76 Å, all of the Mn–Mn pairs at 5.16 Å and all at 5.46 Å", "energy_meV_per_magnetic_atom": 5.3}, {"order": "Mn opposed to V (spins opposed in all of the Mn–V pairs at 3.76 Å, none of the Mn–Mn pairs at 5.16 Å and none at 5.46 Å) (0.7 μB on V)", "energy_meV_per_magnetic_atom": 25}]}, "ground_state": {"method": "r²SCAN+U", "program": "dft", "energy_above_hull_meV_per_atom": 0}, "notes_on_the_results": {"notes": ["By their coarse meshes of k-points, the list's energies can be several meV off.", "The crystal's relaxation began in space group R-3 with 8 atoms in the primitive cell, and didn't keep that symmetry.", "The pairs that F bridges at over 140° are Mn–F–V at 3.76 Å (144 to 145°).", "This is the lowest state found from 18 collinear starts. The list's distances and energies, per Mn or V atom, are from rougher runs with fewer k-points, on the structure relaxed from parallel spins. With the two compared states relaxed and with the full k-points, the best other state (spins opposed in 2/3 of the Mn–V pairs at 3.76 Å, half of Mn–Mn at 5.16 Å and none at 5.46 Å) lies 0.8 meV per Mn or V atom higher. The list leaves out further states, from +6.2 up.", "The electrons with a U may settle in several states, and this is the lowest that a search found in this cell. The orbitals with a U have less symmetry than the starting structure, and the atoms were free to follow."]}}